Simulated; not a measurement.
{"formula": "Zr2TiNbO", "space_group": "P4/mmm", "property": "magnetic ground state among collinear orders", "method": {"name": "r²SCAN", "program": "dft", "known_error": "On metals with no moment on V to Ni or in an f shell in our tests, it told rightly whether a magnet has a net moment or is an antiferromagnet in 4 of 7, gave moments to 7 of 18 that have no magnetic order, and made weak magnets' moments several times too large. Its competing phases and elements may have used any of our builds. Put on one zero, their energies agreed within 0.13 meV per atom in nine of ten, but about one magnetic run in fifty ended in another state."}, "notes": ["The moments are spins alone, and a site's is that within a sphere whose radius is about 0.4 of its atom's shortest bond.", "The polarisation is averaged over about 0.1 eV."], "caution": "Some of these results are doubtful; see the notes after them.", "values": {"magnetic_order": "ferrimagnetic", "kind_of_order_is_decided_in_this_method": true, "net_moment_μB_per_formula_unit": 0.41, "magnetisation_T": 0.057, "site_moments_μB": {"Ti": 0.24, "Nb": -0.12}, "spin_polarisation_at_fermi_level_percent": 13, "list_of_orders": [{"order": "parallel spins on Ti with Nb opposed", "energy_meV_per_magnetic_atom": 0}, {"order": "spins opposed in all of the Ti–Ti pairs at 3.97 Å", "energy_meV_per_magnetic_atom": 1.9}, {"order": "no moments", "energy_meV_per_magnetic_atom": 4.0}]}, "structure": {"cell": {"a": 4.595, "c": 3.974}, "sites": [["Zr", "2e", 0, 0.5, 0.5], ["Ti", "1a", 0, 0, 0], ["Nb", "1c", 0.5, 0.5, 0], ["O", "1b", 0, 0, 0.5]], "relaxed_in": "r²SCAN", "starting_structure": "a calculated one from the Alexandria database"}, "ground_state": {"method": "r²SCAN", "program": "dft", "energy_above_hull_meV_per_atom": 79}, "notes_on_the_results": {"notes": ["By their coarse meshes of k-points, the list's energies can be several meV off.", "Spins are opposed in all of the Nb–Ti pairs at 3.25 Å and in none of the Nb–Nb pairs at 3.97 Å. The pairs that O bridges at over 140° are Ti–O–Ti at 3.97 Å (180°), all parallel. DFT often gives a metal weak moments that the real one lacks, so this one's may not be real.", "This is the lowest state found from eight collinear starts. The list's distances and energies, per Ti or Nb atom, are from rougher runs with fewer k-points, on the structure relaxed from parallel spins. With the full k-points, and relaxed only where that promised a gain, the best other state whose large spins aren't parallel lies 4.8 meV per Ti or Nb atom higher."]}}